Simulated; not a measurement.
{"formula": "MgZnGeO4", "space_group": "P4_122", "property": "Bader charges", "method": {"name": "r²SCAN, with Bader's analysis of the density", "program": "our DFT code", "known_error": "In our tests on over 100 crystals, our DFT code's and VASP's mean charges of an element differed by 0.01 e in the median, and by about 0.3 e at most, in perchlorates, where our DFT code's match a calculation with all the electrons."}, "notes": ["Sites are numbered by element in the order of the structure's list, and are given only where an element's atoms differ by 0.05 e or more.", "A Bader charge is not an oxidation state: in a salt it's usually smaller, and in an alloy it also counts how the atoms share the space.", "Our own script averages the atoms' charges, and gives any maximum of the density on a bond between two like atoms of a non-metal or metalloid to those atoms.", "The remaining notes are on the crystal's structure and ground state.", "The gap in r²SCAN is typically 20 to 30% too narrow, by our tests."], "caution": "The crystal's structure or ground state is in some doubt; see the notes after the results.", "structure": {"cell": {"a": 5.86, "c": 8.291}, "sites": [["Mg", "4a", 0, 0.2515, 0], ["Zn", "4b", 0.5, 0.2509, 0], ["Ge", "4c", 0.2478, 0.2478, 0.375], ["O", "8d", 0.0015, 0.2467, 0.2491], ["O", "8d", 0.2468, 0.5022, 0.0027]], "relaxed_in": "r²SCAN", "starting_structure": "a calculated one from the Open Quantum Materials Database"}, "values": {"mean_charges_e": {"Mg": 1.76, "Zn": 1.37, "Ge": 2.45, "O": -1.4}, "charges_of_unlike_sites_e": {"O1": -1.42, "O2": -1.37}, "mean_basin_volumes_Å3": {"Mg": 4.4, "Zn": 8.3, "Ge": 7.8, "O": 12.7}}, "ground_state": {"method": "r²SCAN", "program": "our DFT code", "energy_above_hull_meV_per_atom": 33, "magnetic_order": "none"}, "notes_on_the_results": {"notes": ["The remaining notes are on the crystal's structure and ground state.", "The crystal lies 33 meV per atom above another structure of this formula, one from OQMD in space group P4_122 too but with its atoms arranged differently."]}, "run_times": {"this_property": ["Our DFT code, r²SCAN single point with Bader charges (28 atoms, 150 k-points): 60 s on 4 vCPUs (Intel Xeon)."]}}